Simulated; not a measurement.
{"formula": "ZrSe3", "space_group": "P2_1/m", "property": "point defect", "of": {"defect": "Cl on Se's site", "site": ["Se", "2e", 0.737, 0.25, 0.4456]}, "method": {"name": "HSE06 supercell at one k-point, with the atoms held where r²SCAN+rVV10 left them after a search in PBEsol, and corrected for its size", "program": "VASP 6.6.1, with our DFT code for the band gap and the permittivities, and pydefect 0.10.1 for the correction", "known_error": "Twenty donors' levels were 0.13 eV from measured ones on average, but the eight deeper than 0.1 eV were 0.3 off and the worst 1.2."}, "notes": ["A DX centre isn't ruled out, since the search has missed that deep state of charge −1 in other such donors. Only the nearest neighbours are listed, so longer bonds may be left out.", "A shallow level's depth isn't the hybrid's own, since the model takes its mass and permittivity from the study in r²SCAN."], "caution": "The crystal's structure or ground state is in some doubt; see the notes after the results.", "structure": {"cell": {"a": 5.438, "b": 3.762, "c": 9.494, "beta": 97.56}, "sites": [["Zr", "2e", 0.2144, 0.25, 0.3435], ["Se", "2e", 0.0446, 0.25, 0.8267], ["Se", "2e", 0.6141, 0.25, 0.8326], ["Se", "2e", 0.737, 0.25, 0.4456]], "relaxed_in": "r²SCAN+rVV10", "starting_structure": "a measured one from the Crystallography Open Database"}, "values": {"host_band_gap_eV": 1.04, "stable_charges": [1, 0], "further_charges_may_be_stable": true, "transition_levels": [{"charges": "+1/0", "above_valence_band_eV": 1.0, "below_conduction_band_eV": 0.04, "kind": "shallow donor"}]}, "ground_state": {"method": "r²SCAN+rVV10", "program": "our DFT code", "energy_above_hull_meV_per_atom": 0, "magnetic_order": "none"}, "notes_on_the_results": {"notes": ["Charges from +1 to −1 were calculated, in a supercell of 48 atoms whose images lie 10.3 Å apart. There, at one mean-value k-point, away from Γ, VASP relaxed ten defect structures with PBEsol, and then, with r²SCAN+rVV10, the best at each charge that the defect held. A relaxation stops, often at its first step in the second functional, once it is predicted to gain under 4 meV more in the first or 8 meV in the second, and that gain is counted. One that runs out of steps may have up to 50 meV left. The size correction (after Kumagai and Oba) uses a static permittivity of 6.9 to 17.4 by axis. Of three sites it is on the one that is lowest at a charge of +1, by 0.92 and 0.97 eV in PBEsol. Its other charges were started only there, and on another site its levels may differ.", "VASP then ran HSE06 on two of the defect's structures and on the perfect cell, with the atoms held. Those are the states that were stable in r²SCAN or might become so, and the hybrid hasn't tested any other charge. The valence-band top is the perfect cell's highest level, moved by r²SCAN's step from its k-point to the true top, and the gap of 1.0 eV is HSE06's by our DFT code.", "As the Fermi level rises through the gap, the defect's charge goes from +1 to 0. (+1/0) is shallow: no deeper state of its electron was found, and a hydrogen-like model with a calculated band mass of 0.42 free-electron masses binds it by roughly 0.042 eV. No negative state was found to be stable in the gap.", "Counting from the valence-band top, the study from r²SCAN+rVV10's energies, in the same gap, has (+1/0) shallow, about 0.042 eV from the conduction-band bottom by a hydrogen-like model.", "At a charge of +1, it has 4 Zr at 2.72 to 2.96 Å, where Se had 4 Zr at 2.73 to 2.89 Å.", "The remaining notes are on the crystal's structure and ground state.", "At its size, the gap in r²SCAN+rVV10 is typically 20 to 40% too narrow, by our tests, and can be under half the real one."]}, "run_times": {"this_property": ["Our DFT code, r²SCAN single point, 2 runs (8 atoms): 15 s (48 k-points) and 20 s (210 k-points) on 4 vCPUs (Intel Xeon).", "Our DFT code, r²SCAN single point with band energies (8 atoms, 120 k-points, bands at 191 k-points): 21 s on 16 vCPUs (Intel Xeon).", "Our DFT code, r²SCAN single point with band energies, 4 runs (8 atoms, 120 k-points): from 7 s (bands at 4 k-points) to 17 s (bands at 29 k-points) on 4 vCPUs, summing to 49 s.", "Our DFT code, HSE06 single point with band energies (8 atoms, 80 k-points, bands at 4 k-points): 56 s on 16 vCPUs (AMD EPYC).", "Our DFT code, r²SCAN DFPT Γ-point phonons, permittivity and Born charges with their ground state (8 atoms, 120 k-points, 480-point k-mesh for the density and further k-points of its own for the field's response): 7.6 min on 16 vCPUs (Intel Xeon).", "pydefect, finite-size charge corrections, 11 runs: 2 to 3 s each on 4 vCPUs (AMD EPYC), summing to 29 s.", "Its runs, timed or not, include those on the perfect crystal, and the semilocal search for the defect's structures."]}}